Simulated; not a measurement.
{"formula": "CsZnUTe3", "space_group": "Cmcm", "property": "band gap", "method": {"name": "HSE06, without phonons or spin–orbit coupling", "program": "dft", "known_error": "We have no test on such magnets, and in our tests on four magnetic dioxides of actinides HSE06 missed the measured gap by 0.3 eV on average."}, "notes": ["Spin–orbit coupling, which is left out, splits the 5f bands of uranium, and may change this gap markedly.", "HSE06 with spin–orbit coupling isn't set up here for magnets.", "Coordinates of k are in the reciprocal axes of the conventional cell.", "The remaining notes are on the crystal's structure and ground state.", "A partly filled 5f shell has several states in r²SCAN, and a calculation can end in one that is up to 0.1 eV per atom above the lowest, with another gap and another ranking of the magnetic orders.", "The ground state's moments on uranium are the spins alone, without the orbital moments that spin–orbit coupling brings. The real moments on uranium, and their order, may be quite different, or they may vanish.", "The ground state's two gaps alone don't show whether spin–orbit coupling has inverted the bands.", "r²SCAN+rVV10 can choose the wrong magnetic order, or give one to a crystal that really has none."], "caution": "The crystal's structure or ground state is in some doubt; see the notes after the results.", "structure": {"cell": {"a": 4.474, "b": 16.673, "c": 11.96}, "sites": [["Cs", "4c", 0, 0.2579, 0.25], ["Zn", "4c", 0, 0.5413, 0.25], ["U", "4a", 0, 0, 0], ["Te", "4c", 0, 0.9427, 0.25], ["Te", "8f", 0, 0.3734, 0.5639]], "relaxed_in": "r²SCAN+rVV10", "starting_structure": "a calculated one from the Open Quantum Materials Database"}, "values": {"band_gap_eV": 1.29, "gap_type": "direct", "valence_top_at": "zone-boundary point k = (0, 1, 0)", "conduction_bottom_at": "zone-boundary point k = (0, 1, 0)", "least_direct_gap_eV": 1.29, "band_gap_with_spin_orbit_eV": null}, "ground_state": {"method": "r²SCAN+rVV10", "program": "dft", "energy_above_hull_meV_per_atom": 0, "band_gap_eV": 0.34, "band_gap_with_spin_orbit_eV": 0.18, "magnetic_order": "ferromagnetic", "kind_of_order_is_decided_in_this_method": false}, "notes_on_the_results": {"notes": ["Both edges belong to the majority spin.", "The remaining notes are on the crystal's structure and ground state.", "The magnetic order is undecided, since the lowest states are too close to rank with confidence."]}, "run_times": {"this_property": ["HSE06 single point with band energies, 2 runs (12 atoms, 20 k-points, bands at 6 k-points, spin-polarised): 20 to 25 min each on 16 vCPUs (Intel Xeon).", "PBEsol+U single point, 2 runs (12 atoms, 10 k-points, spin-polarised): 24 s to 4.1 min each on 4 vCPUs (Intel Xeon).", "PBEsol+U search for the lowest filling of the orbitals (12 atoms, 10 k-points, spin-polarised, light settings): 4.5 min on 4 vCPUs (Intel Xeon).", "Together these used 13 vCPU-hours."]}}